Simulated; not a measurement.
{"formula": "Ag2Ga2Te3S", "space_group": "C2", "property": "phonon spectrum", "method": {"name": "harmonic phonons by finite displacements in r²SCAN+rVV10", "program": "The DFT code for the forces and phonopy 4.13 for the dynamical matrices, with our own scripts for the force constants, their interpolation and the sums", "known_error": "In our tests of r²SCAN on insulators without moments, the highest optical frequency at Γ, without any longitudinal shift, was typically 1.3% from the measured one (91 crystals) and the entropy at 298 K 1.2% (62), with nine in ten within about 6 and 4%, but one soft polar mode was 30% too low. Those tests had phonopy's usual interpolation, and not this one, which hasn't been tested against measurement. It's least sure for the softest sound waves, which it can make too stiff or too soft, and so for the displacements, above all in layers, chains or molecules."}, "notes": ["The force constants are from frozen waves at 6 distinct wavevectors, on a superlattice that is at least 12 Å across. One further wave was calculated apart, and the interpolation doesn't use it.", "The LO–TO splitting is from Born charges and ε∞ found by perturbation theory with r²SCAN.", "The optical frequencies at Γ are without the shift of the longitudinal modes.", "The sums over the modes are given whether or not the crystal survives to each temperature, and leave out anharmonicity and thermal expansion.", "An instability between the calculated wavevectors could be missed, as could a weak one to a uniform strain.", "The Debye temperature is that of a Debye spectrum with the same mean frequency, and can lie far from the usual one, which rests on the sound waves.", "Wavevectors q are in the reciprocal axes of the conventional cell.", "The values leave out spin–orbit coupling.", "The remaining notes are on the crystal's structure and ground state.", "r²SCAN+rVV10 puts Cu's and Ag's filled d levels too high, so such a compound's gap is typically 0.6 to 1.1 eV too narrow, and can close.", "With spin–orbit coupling a gap in r²SCAN+rVV10 is usually too narrow, so it needn't be nearer the real one than the gap without."], "structure": {"cell": {"a": 12.958, "b": 6.262, "c": 6.096, "beta": 116.7}, "sites": [["Ag", "4c", 0.1103, 0, 0.8224], ["Ga", "4c", 0.1204, 0.469, 0.3841], ["Te", "2a", 0, 0.7094, 0], ["Te", "4c", 0.2462, 0.2209, 0.2574], ["S", "2b", 0, 0.276, 0.5]], "relaxed_in": "r²SCAN+rVV10", "starting_structure": "a calculated one, made by putting other elements into a structure from the Materials Project or the Crystallography Open Database and relaxing it with the learned potential PET-OMat"}, "values": {"has_imaginary_modes": false, "highest_frequency_cm-1": 343, "optical_frequencies_at_gamma_cm-1": [24, 33, 55, 56, 72, 74, 109, 115, 125, 132, 136, 138, 165, 175, 198, 205, 208, 214, 225, 298, 321], "highest_longitudinal_frequency_at_gamma_cm-1": 343, "frequencies_at_zone_boundary_cm-1": {"q = (1, 0, 0)": [26, 30, 39, 42, 45, 50, 54, 59, 92, 101, 113, 118, 122, 135, 142, 155, 186, 202, 205, 212, 225, 227, 303, 332], "q = (1, 0, 1/2)": [27, 36, 37, 50, 54, 58, 62, 67, 95, 98, 114, 115, 126, 128, 143, 148, 185, 197, 201, 206, 226, 229, 300, 335], "q = (1/2, 1/2, 0)": [28, 34, 40, 44, 52, 59, 63, 71, 92, 98, 108, 117, 120, 136, 138, 158, 182, 197, 205, 211, 216, 232, 305, 327], "q = (1/2, 1/2, 1/2)": [28, 30, 34, 37, 43, 44, 64, 66, 99, 101, 116, 124, 124, 135, 138, 162, 183, 200, 205, 213, 216, 229, 300, 326], "q = (0, 0, 1/2)": [33, 34, 39, 40, 55, 56, 70, 74, 85, 95, 107, 115, 122, 140, 141, 164, 175, 203, 204, 209, 213, 238, 300, 327]}, "dispersion_cm-1": {"(ζ, 0, 0)": {"ζ = 0": [0, 0, 0, 24, 33, 55, 55, 72, 74, 110, 115, 127, 132, 137, 138, 166, 175, 205, 208, 208, 214, 228, 298, 333], "ζ = 1/4": [13, 14, 21, 27, 34, 53, 56, 69, 73, 110, 115, 126, 131, 137, 139, 162, 178, 204, 207, 209, 216, 228, 299, 333], "ζ = 1/2*": [21, 24, 31, 33, 42, 53, 57, 64, 71, 111, 115, 124, 128, 136, 140, 158, 182, 203, 206, 210, 220, 227, 300, 332], "ζ = 3/4*": [25, 29, 36, 40, 43, 52, 57, 61, 79, 110, 113, 120, 123, 135, 142, 156, 185, 202, 205, 211, 224, 227, 302, 332], "ζ = 1": [26, 30, 39, 42, 45, 50, 54, 59, 92, 101, 113, 118, 122, 135, 142, 155, 186, 202, 205, 212, 225, 227, 303, 332]}, "(0, ζ, 0)": {"ζ = 0": [0, 0, 0, 24, 33, 55, 56, 72, 74, 109, 116, 125, 132, 136, 139, 165, 175, 198, 205, 214, 219, 225, 308, 321], "ζ = 1/4*": [22, 25, 26, 40, 45, 55, 57, 69, 73, 107, 111, 123, 129, 136, 140, 163, 178, 197, 204, 212, 219, 228, 307, 323], "ζ = 1/2*": [31, 33, 37, 45, 55, 59, 60, 71, 85, 105, 107, 119, 119, 137, 138, 158, 183, 197, 205, 210, 219, 230, 306, 326], "ζ = 3/4*": [30, 36, 39, 46, 47, 49, 59, 65, 97, 102, 110, 116, 120, 136, 138, 155, 186, 200, 207, 209, 223, 229, 304, 329], "ζ = 1": [26, 30, 39, 42, 45, 50, 54, 59, 92, 101, 113, 118, 122, 135, 142, 155, 186, 202, 205, 212, 225, 227, 303, 332]}, "(0, 0, ζ)": {"ζ = 0": [0, 0, 0, 24, 33, 55, 55, 72, 74, 111, 115, 125, 132, 136, 138, 165, 175, 205, 206, 208, 219, 234, 298, 324], "ζ = 1/8*": [12, 15, 21, 30, 34, 55, 56, 71, 73, 111, 113, 124, 130, 137, 139, 165, 175, 204, 206, 208, 218, 234, 299, 325], "ζ = 1/4*": [23, 26, 32, 36, 48, 56, 58, 71, 73, 109, 109, 122, 127, 138, 141, 165, 175, 204, 205, 208, 217, 235, 299, 325], "ζ = 3/8*": [30, 33, 35, 40, 53, 57, 69, 72, 76, 102, 107, 118, 123, 139, 142, 164, 175, 203, 204, 208, 214, 237, 300, 326], "ζ = 1/2": [33, 34, 39, 40, 55, 56, 70, 74, 85, 95, 107, 115, 122, 140, 141, 164, 175, 203, 204, 209, 213, 238, 300, 327]}}, "density_of_states": {"bin_width_cm-1": 20, "percent_of_modes": [0, 14, 12, 9, 3, 11, 12, 5, 2, 6, 13, 5, 0, 0, 1, 3, 4, 0]}, "mean_frequency_cm-1": 134, "mean_frequency_by_element_cm-1": {"Ag": 76, "Ga": 165, "Te": 114, "S": 252}, "debye_temperature_of_the_mean_frequency_K": 257, "widest_gap_cm-1": 60, "branch_groups": [{"branches": 16, "range_cm-1": [0, 166], "kinetic_energy_percent": {"Te": 46, "Ag": 36, "Ga": 15}}, {"branches": 1, "range_cm-1": [175, 186], "kinetic_energy_percent": {"Ga": 50, "Te": 28, "S": 14}}, {"branches": 5, "range_cm-1": [197, 238], "kinetic_energy_percent": {"Ga": 55, "Te": 26, "S": 18}}, {"branches": 1, "range_cm-1": [298, 308], "kinetic_energy_percent": {"S": 76, "Ga": 23}}, {"branches": 1, "range_cm-1": [321, 343], "kinetic_energy_percent": {"S": 81, "Ga": 18}}], "zero_point_energy_meV_per_atom": 24.9, "vibrational_free_energy_meV_per_atom": {"50 K": 23, "100 K": 16, "200 K": -11, "298 K": -50, "600 K": -211, "1000 K": -485}, "vibrational_entropy_J_per_K_mol_atoms": {"50 K": 8.5, "100 K": 18.6, "200 K": 32.9, "298 K": 42.2, "600 K": 59.2, "1000 K": 71.9}, "isochoric_heat_capacity_J_per_K_mol_atoms": {"50 K": 11.1, "100 K": 18.0, "200 K": 22.6, "298 K": 23.8, "600 K": 24.6, "1000 K": 24.8}, "isochoric_specific_heat_at_298_K_J_per_g_K": 0.247, "mean_on_site_force_constant_N_per_m": {"Ag": 51, "Ga": 135, "Te": 122, "S": 132}, "rms_displacement_along_one_axis_at_298_K_Å": {"Ag": 0.175, "Ga": 0.119, "Te": 0.123, "S": 0.122}, "rms_displacement_along_one_axis_at_0_K_Å": {"Ag": 0.054, "Ga": 0.046, "Te": 0.041, "S": 0.054}, "rms_displacement_by_axis_at_298_K_Å": {"Ag": {"a": 0.173, "b": 0.163, "c": 0.186}, "Ga": {"a": 0.113, "b": 0.121, "c": 0.121}, "Te": {"a": 0.13, "b": 0.12, "c": 0.118}, "S": {"a": 0.109, "b": 0.123, "c": 0.121}}}, "ground_state": {"method": "r²SCAN+rVV10", "program": "dft", "energy_above_hull_meV_per_atom": 20, "magnetic_order": "none"}, "notes_on_the_results": {"notes": ["For the interpolation, each force constant, apart from the dipoles' part, which is summed by Ewald's method, is shared among its pair's periodic images, with weights that fall as the seventh power of their distance, and the shares are then adjusted to meet Born and Huang's conditions of rotational invariance and zero stress. That leaves the modes at the superlattice's own wavevectors as they were calculated.", "Calculated apart, the lowest mode is 13 cm⁻¹ at q = (1/4, 0, 0), where the interpolation gives 12.", "The zone's boundary is listed only where a wave doubles the cell. The softest mode there has 63% of its kinetic energy on Ag and 36% on Te. Ag moves furthest.", "The dispersion's lines are in the reciprocal axes of the conventional cell, and run from Γ up to the wave that doubles the primitive cell. A point with * is interpolated, which is least sure for the lowest branches, and can make a real mode imaginary, or an imaginary one real. At ζ = 0 the longitudinal modes have their shift for that direction."]}, "run_times": {"this_property": ["r²SCAN+rVV10 single point, 127 runs: from 12 s (8 atoms, 256 k-points) to 5.1 min (64 atoms, 49 k-points) on 16 vCPUs (AMD EPYC), summing to 1.9 h.", "r²SCAN DFPT permittivity and Born charges with their ground state (8 atoms, 120 k-points, 7×7×7 k-mesh for the density and further k-points of its own for the field's response): 2.2 min on 16 vCPUs (AMD EPYC).", "phonopy, phonon spectrum and thermal properties from given force constants (8 atoms): 3 s on 4 vCPUs (AMD EPYC).", "phonopy, phonon spectrum and thermal properties from given force constants (8 atoms): 11 s on 1 vCPU (Intel Xeon).", "phonopy, phonon density of states from given force constants (8 atoms): 5 s on 1 vCPU (Intel Xeon).", "phonopy, phonon dispersion from given force constants (8 atoms): 1 s on 1 vCPU (Intel Xeon).", "Together these used 30 vCPU-hours."]}}